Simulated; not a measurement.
{"formula": "Sr2PbO4", "space_group": "Pbam", "property": "dielectric response", "method": {"name": "r²SCAN perturbation theory, at 0 K", "program": "dft", "known_error": "In our tests of r²SCAN on salts of Pb or Bi, without spin–orbit coupling, the static permittivity was typically 17% from the measured one and up to 68% (12 crystals), and no electronic permittivity under 10 was compared with a measurement."}, "notes": ["The indices and the reflectance, at normal incidence, hold well below the gap and above the vibrations, and the polarisability is by Clausius and Mossotti's relation. A single permittivity is a mean over directions, and the single index and the reflectance follow from the mean electronic permittivity. The principal indices are listed lowest first, and the birefringence is their spread.", "Tensors have x along a and y in the plane of a and b, and a Born tensor is that of the atom at its site's listed position, with a row for each direction of the field. An element's sites are numbered in the structure's order.", "The listed frequencies are harmonic, at Γ and transverse, with each degenerate set given once. Stability away from Γ wasn't calculated.", "The remaining notes are on the crystal's structure and ground state.", "The gap in r²SCAN is typically 20 to 30% too narrow, by our tests."], "caution": "The crystal's structure or ground state is in some doubt; see the notes after the results.", "structure": {"cell": {"a": 6.168, "b": 10.132, "c": 3.512}, "sites": [["Sr", "4g", 0.0742, 0.3191, 0], ["Pb", "2b", 0, 0, 0.5], ["O", "4g", 0.2247, 0.0508, 0], ["O", "4h", 0.1329, 0.8072, 0.5]], "relaxed_in": "r²SCAN", "starting_structure": "a measured one from the Crystallography Open Database"}, "values": {"static_permittivity": 13.6, "electronic_permittivity": 4.25, "ionic_permittivity": 9.32, "refractive_index": 2.06, "principal_refractive_indices": [2.004, 2.05, 2.131], "birefringence": 0.127, "reflectance_below_the_gap": 0.12, "electronic_polarisability_Å3_per_formula_unit": 13.6, "static_permittivity_tensor": [[11.5, 0, 0], [0, 12.2, 0], [0, 0, 17.0]], "electronic_permittivity_tensor": [[4.01, 0, 0], [0, 4.2, 0], [0, 0, 4.54]], "born_charges_e": [{"site": "Sr", "mean": 2.47, "tensor": [[2.82, 0.18, 0], [0.54, 2.38, 0], [0, 0, 2.21]]}, {"site": "Pb", "mean": 3.84, "tensor": [[2.87, -0.08, 0], [-0.03, 3.54, 0], [0, 0, 5.1]]}, {"site": "O1", "mean": -2.27, "tensor": [[-2.28, -0.25, 0], [-0.28, -1.93, 0], [0, 0, -2.6]]}, {"site": "O2", "mean": -2.12, "tensor": [[-1.98, 0.1, 0], [0.16, -2.22, 0], [0, 0, -2.16]]}], "infrared_active_frequencies_cm-1": [83, 96, 98, 119, 153, 161, 216, 254, 283, 305, 314, 343, 348, 388, 414, 492, 533], "permittivity_that_each_adds": [0.23, 0.01, 0.53, 0.16, 0.77, 0.52, 0.4, 3.47, 0.55, 0.63, 0.89, 0.49, 0.16, 0.27, 0.01, 0.21, 0.0], "other_optical_frequencies_cm-1": [69, 85, 99, 119, 121, 151, 151, 210, 228, 239, 241, 243, 258, 332, 335, 336, 347, 387, 408, 460, 512, 530], "highest_polar_longitudinal_frequency_cm-1": 557}, "ground_state": {"method": "r²SCAN", "program": "dft", "energy_above_hull_meV_per_atom": 0, "magnetic_order": "none"}, "notes_on_the_results": {"notes": ["Of the 9.32 that the ions add to the mean permittivity, 3.47 comes from the vibration at 254 cm⁻¹ (kinetic energy 87% O), 0.89 from that at 314 cm⁻¹ (92% O) and 0.77 from that at 153 cm⁻¹ (58% Sr and 37% Pb). The lowest vibration that adds 0.1 or more is at 83 cm⁻¹ (78% Pb and 12% O), and adds 0.23. The polar vibrations' mean frequency, weighted by what each adds and taken over inverse squares, is 194 cm⁻¹.", "The lowest optical vibration's kinetic energy is 96% Pb, and the highest one's 90% O.", "The structure's symmetry forbids piezoelectricity.", "The remaining notes are on the crystal's structure and ground state.", "Learned potentials relaxed some other structures of this formula and put them higher, and DFT didn't calculate them, so one may still be lower."]}, "run_times": {"this_property": ["r²SCAN DFPT Γ-point phonons, permittivity and Born charges with their ground state (14 atoms, 72 k-points, further k-points of its own for the field's response): 40 s on 16 vCPUs (AMD EPYC)."]}}